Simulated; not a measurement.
{"material": "amorphous HfO₂ on 4H-SiC", "family": "amorphous insulators on GaN and silicon carbide", "design": {"channel": "4H-SiC", "host": "Hf", "guest": null, "share": 0.3, "nitrogen": 0}, "what": "band alignment of amorphous HfO₂ on 4H-SiC(0001)", "method": "The line-up is the mean of 10 stacks in r²SCAN, and the insulator's edges are the median of 6 vibrating cells in dielectric-dependent PBE0. All were quenched with the learned potential PET-MAD. The channel's edges are HSE06's, with spin–orbit coupling. The code is our DFT code, but for the channel's lattice and spin–orbit shift and the permittivity, which are VASP's. The interfaces are abrupt, with no interlayer. A stack has a gap if r²SCAN gives it over 0.3 eV at its one k-point. The others are averaged in, and the barriers are unsound if they are the majority. The optical permittivity is from r²SCAN in VASP.", "check_against_measurements": {"summary": "Barriers for holes were compared with 18 photoemission values from three groups, mostly of simple oxides on GaN. A change of insulator within one group's values was 0.63 eV off, against 1.03 eV for predicting no change, but among the metal oxides alone it was hardly better than predicting no change. Barriers for electrons failed the same check (1.6 eV off, no better than no change), and oxynitrides, the interface's own dipole and the other properties are unchecked.", "properties": {"barrier for holes": {"bar": "missed, with an error in a change of 0.63 eV, where 0.5 was allowed and predicting no change gives 1.03", "least_change_taken_as_resolved": "0.65 eV"}}, "failed": {"barrier for electrons": "an error in a change of 1.63 eV, against a bar of 0.50 and 1.60 for predicting no change"}}, "caveats": ["The hybrid's gaps of these glasses can miss those of real films by about 2 eV either way. Silica's is 9.9 eV against a measured 8.9 (Afanas'ev and Stesmans, 2000), and MgO's barriers on GaN are 2.3 eV for holes and 0.1 for electrons, against a measured 1.2 and 2.8 (Supardan and colleagues, 2019)."], "caution": "Some of these results are doubtful; see the notes after them.", "against_photoemission": "In this design's mean, the insulator's conduction edge over the channel's valence edge is 0.43 eV above one group's measured value, and the barrier for holes is 0.51 eV above one group's measured value.", "percent_of_stacks_with_a_gap": 100.0, "channel_gap_ev": 3.137, "values": {"electron_barrier_ev": 1.055, "hole_barrier_ev": 2.044, "insulator_gap_ev": 6.236, "density_g_cm3": 8.912, "optical_permittivity": 4.128}, "standard_errors_of_sampling": {"electron_barrier_ev": 0.089, "hole_barrier_ev": 0.111, "insulator_gap_ev": 0.142, "density_g_cm3": 0.178, "optical_permittivity": 0.071}, "definitions": "The barrier for holes is the channel's valence edge less the insulator's, and that for electrons is the insulator's conduction edge less the channel's. By our own rule, the glass's valence edge passes over one filled level for every 20 anions, which in oxides usually puts it 0.2 to 0.7 eV under the highest, and with nitrogen can put it further. Its conduction edge passes over up to as many empty levels that are spread over fewer than ten atoms.", "notes_on_the_results": {"known_limit": "Against 12 measured cases on GaN and SiC, ten of this method's conduction edges were within about 0.8 eV, as often high as low. MgO's was about 3 eV too low, and that of an oxide of Al and Ti 1.5 eV too high. So a change in the barrier for electrons between insulators was no better than predicting none. "}, "run_times": ["r²SCAN and HSE06 on the channel's crystal in our DFT code (8 atoms): 8 s on 16 vCPUs (Intel Xeon).", "melt, quench and vibrations of the glass with PET-MAD, 6 runs (99 atoms): 858 to 1,550 s each on 4 vCPUs (AMD EPYC, Intel Xeon).", "r²SCAN relaxation of the glass in our DFT code, 6 runs (99 atoms): 121 to 575 s each on 16 vCPUs (AMD EPYC, Intel Xeon).", "levels of the glass in our DFT code, once with HSE06 and twice with dielectric-dependent PBE0, 6 runs (99 atoms): 457 to 883 s each on 16 vCPUs (AMD EPYC, Intel Xeon).", "melt and quench of the insulator on the channel with PET-MAD, 10 runs (273 atoms): 792 to 1,488 s each on 16 vCPUs (AMD EPYC, Intel Xeon).", "r²SCAN relaxation of the stack in our DFT code, 10 runs (369 atoms): 219 to 499 s each on 16 vCPUs (AMD EPYC)."]}